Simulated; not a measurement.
{"formula": "AgNbS3", "space_group": "P-1", "property": "effective masses", "method": {"name": "r²SCAN+rVV10 without spin–orbit coupling or phonons, as the bare bands' conductivity masses, averaged over each edge's carriers at 300 K", "program": "The DFT code and BoltzTraP2 26.3.1"}, "notes": ["A carrier's mass is the harmonic mean over directions.", "The distance to the next band is the least at one k-point, among the states within 0.1 eV of the edge.", "Coordinates of k are in the reciprocal axes of the conventional cell.", "The remaining notes are on the crystal's structure and ground state.", "r²SCAN+rVV10 puts Cu's and Ag's filled d levels too high, so such a compound's gap is typically 0.6 to 1.1 eV too narrow, and can close."], "caution": "Some of these results are doubtful; see the notes after them.", "values": {"electron_mass_mₑ": 0.4, "electron_masses_by_direction_mₑ": {"at 8° from a": 0.19, "along [011]": 0.59, "at 14° from [01−1]": 2.2}, "electron_mass_within_layers_mₑ": 0.32, "electron_density_of_states_mass_mₑ": 0.92, "effective_density_of_conduction_states_at_300_K_per_cm3": 2.2e+19, "conduction_bottom_at": "near k = (0, 0.35, −0.35)", "distance_to_the_next_conduction_band_eV": 0.3, "hole_mass_mₑ": 0.43, "hole_masses_by_direction_mₑ": {"at 3° from a": 0.16, "at 6° from c": 1.7, "at 6° from the normal to the ac plane": 12}, "hole_mass_within_layers_mₑ": 0.31, "hole_density_of_states_mass_mₑ": 1.6, "effective_density_of_valence_states_at_300_K_per_cm3": 4.9e+19, "valence_top_at": "zone-boundary point k = (0, 0.5, 0)", "distance_to_the_next_valence_band_eV": 0.41}, "structure": {"cell": {"a": 3.3, "b": 7.033, "c": 8.332, "alpha": 89, "beta": 90, "gamma": 79.52}, "sites": [["Ag", "2i", -0.0307, 0.4498, 0.1946], ["Nb", "2i", 0.208, 0.105, 0.7836], ["S", "2i", 0.1996, 0.121, 0.3276], ["S", "2i", 0.3196, 0.8167, 0.995], ["S", "2i", 0.3742, 0.6738, 0.3459]], "relaxed_in": "r²SCAN+rVV10", "starting_structure": "a calculated one from the Alexandria database"}, "ground_state": {"method": "r²SCAN+rVV10", "program": "dft", "energy_above_hull_meV_per_atom": 63, "magnetic_order": "none"}, "notes_on_the_results": {"notes": ["The gap of these bands, 0.22 eV, is well under HSE06's with spin–orbit coupling, 0.57, so a light band's mass is probably too light.", "The remaining notes are on the crystal's structure and ground state.", "The crystal lies 63 meV per atom above another structure of this formula, one built by analogy with a form of AgTaS₃, in space group Cmcm."], "on_the_method": {"known_error": "These bands' gap is far from HSE06's, which our tests don't cover, and a light band's mass can then be off by a factor of two or more."}}, "run_times": {"this_property": ["r²SCAN+rVV10 single point with band energies, 6 runs (10 atoms, 128 k-points): from 6 s (bands at 2 k-points) to 15 s (bands at 320 k-points) on 16 vCPUs (AMD EPYC), summing to 67 s.", "BoltzTraP2, band interpolation and Boltzmann transport (10 atoms, 4 bands, 664 irreducible k-points): 9 s on 4 vCPUs (Intel Xeon).", "Together these used 18 vCPU-minutes."]}}